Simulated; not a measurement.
{"formula": "Cs2RbAl3F12", "space_group": "R-3m", "property": "orbital make-up of the electronic states", "method": {"name": "r²SCAN, with Löwdin's projections of the states", "program": "our DFT code", "known_error": "In our tests on 61 crystals, our DFT code and VASP agreed within 0.05 eV on a centre and 1 point on a share nine times in ten, but another choice of orbitals often changes a share by 10 to 60% of itself, and typically moves a centre by 0.1 eV, or by 0.3 for an early metal's d and 0.7 for a metal's p."}, "notes": ["Our DFT code projects the states on free atoms' orbitals, made orthogonal by Löwdin's method, and our own script averages over energy, so counts and shares are approximate.", "A shell's centre is the mean energy of the middle 80% of its filled states, over all its element's atoms, and its marks are the means around their 10% and 90% points. Its count includes its share of the bonds, so a formally empty shell has one too.", "What a shell has below the lowest energy that is counted, as in the 2s bands of N, O and F, is left out, so its count can be short.", "Energies are from the valence-band top, and states are counted down to −12 eV, or −17 for Cs 5p and Rb 4p. A shell may have gaps between its marks, so its centre is a mean and needn't be a level. Weight in a distant band can pull a mark far out, and the centre too.", "The shares of the highest filled and the lowest empty state are means over any states that are degenerate with them. Those within 0.3 eV can differ, since a flatter band nearby can outweigh that state.", "The empty d shell of Cs isn't projected on, so the other atoms' shares take in part of that weight.", "These states are calculated without spin–orbit coupling, which would split Cs 5p and Rb 4p.", "The remaining notes are on the crystal's structure and ground state.", "The gap of a halide in r²SCAN is typically 25 to 35% too narrow, by our tests."], "caution": "Some of these results are doubtful; see the notes after them.", "structure": {"cell": {"a": 7.08, "c": 19.036}, "sites": [["Cs", "6c", 0, 0, 0.3829], ["Rb", "3a", 0, 0, 0], ["Al", "9d", 0.5, 0, 0.5], ["F", "18h", 0.1243, 0.8757, 0.1559], ["F", "18h", 0.1463, 0.8537, 0.7424]], "relaxed_in": "r²SCAN", "starting_structure": "a calculated one from the Alexandria database"}, "values": {"filled_shells": {"Cs 5p": {"electrons_per_atom": 5.9, "centre_eV": -4.31, "lower_mark_eV": -4.6, "upper_mark_eV": -3.0}, "Rb 4p": {"electrons_per_atom": 6.0, "centre_eV": -6.32, "lower_mark_eV": -6.4, "upper_mark_eV": -5.4}, "Al 3p": {"electrons_per_atom": 0.5, "centre_eV": -3.5, "lower_mark_eV": -5.0, "upper_mark_eV": -1.2}, "F 2p": {"electrons_per_atom": 5.7, "centre_eV": -1.69, "lower_mark_eV": -4.3, "upper_mark_eV": -0.2}}, "shares_within_0.3_eV_of_the_valence_band_top_percent": {"F 2p": 98, "the rest": 2}, "shares_within_0.3_eV_of_the_conduction_band_bottom_percent": {"F 2p": 1, "Al 3p": 1, "the rest": 98}, "shares_of_the_highest_filled_state_percent": {"F 2p": 98, "the rest": 2}, "shares_of_the_lowest_empty_state_percent": {"the rest": 100}}, "ground_state": {"method": "r²SCAN", "program": "our DFT code", "energy_above_hull_meV_per_atom": 0, "magnetic_order": "none"}, "notes_on_the_results": {"notes": ["The highest energy at which Cs 5p holds most of the states is −4.12 eV, with no empty range between that and the next filled states. The highest energy at which Rb 4p holds most of the states is −6.27 eV, and the next band begins 0.45 eV above that.", "The rest of the states lies in shells that aren't named, such as most elements' outer s, or in no orbital, as between the atoms. At the conduction-band bottom it is so large that the named shells are a poor description. Most metals' empty p shells aren't projected on, so their neighbours' counts and shares take in part of that weight."]}, "run_times": {"this_property": ["Our DFT code, r²SCAN single point with density of states (18 atoms, 5×5×5 k-mesh, 10×10×10 k-mesh for the density of states): 28 s on 16 vCPUs (Intel Xeon)."]}}